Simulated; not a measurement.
{"formula": "Rb2Hg3S4", "space_group": "Ibam", "property": "point defect", "of": {"defect": "La on Hg's site", "site": ["Hg", "8g", 0, 0.3435, 0.25]}, "method": {"name": "r²SCAN+rVV10 supercell at one k-point, searched from several starting structures in PBEsol, corrected for its size, and set against HSE06's band edges", "program": "VASP 6.6.1, with our DFT code for the band edges and the permittivity, and pydefect 0.10.1 for the correction"}, "notes": ["Charges from +2 to −1 were calculated, in a supercell of 54 atoms whose images lie 11.3 Å apart. There, at one mean-value k-point, away from Γ, VASP relaxed 13 defect structures with PBEsol, and then, with r²SCAN+rVV10, the best at each charge that the defect held. A relaxation stops, often at its first step in the second functional, once it is predicted to gain under 4 meV more in the first or 8 meV in the second, and that gain is counted. One that runs out of steps may have up to 50 meV left. The size correction (after Kumagai and Oba) uses a static permittivity of 9 to 28 by axis. Of two sites it is on the one that is lowest at a charge of +1, by 0.66 eV in PBEsol. Its other charges were started only there, and on another site its levels may differ.", "Where La has a partly filled d or f shell, its levels are less sure, since r²SCAN misplaces such a shell.", "The remaining notes are on the crystal's structure and ground state.", "The gap in r²SCAN+rVV10 is typically 20 to 30% too narrow, by our tests."], "caution": "Some of these results are doubtful; see the notes after them.", "structure": {"cell": {"a": 6.2, "b": 11.28, "c": 14.029}, "sites": [["Rb", "8j", 0.2379, 0.3797, 0], ["Hg", "4a", 0, 0, 0.25], ["Hg", "8g", 0, 0.3435, 0.25], ["S", "16k", 0.2256, 0.1316, 0.1354]], "relaxed_in": "r²SCAN+rVV10", "starting_structure": "a calculated one from the Open Quantum Materials Database"}, "values": {"host_band_gap_eV": 2.73, "stable_charges": null, "transition_levels": [{"charges": "+1/0", "above_valence_band_eV": null, "below_conduction_band_eV": null}, {"charges": "0/-1", "above_valence_band_eV": null, "below_conduction_band_eV": null}], "formation_energy_with_fermi_level_at_valence_band_top_eV": {"+2": -0.46, "+1": -0.55, "0": null, "-1": 4.1}, "formation_energy_with_fermi_level_in_mid_gap_eV": null, "growth_for_these_energies": {"favours_the_defect": "most", "chemical_potentials_from_elements_at_0_K_eV": {"La": -5.56, "Hg": 0.0}, "in_equilibrium_with": ["elemental Hg", "solid RbLaS₂ from the Materials Project"]}, "unpaired_electrons": {"+1": 0, "0": 1, "-1": 0}}, "ground_state": {"method": "r²SCAN+rVV10", "program": "our DFT code", "energy_above_hull_meV_per_atom": 0, "magnetic_order": "none"}, "notes_on_the_results": {"notes": ["Aligned by the mean electrostatic potential, HSE06's valence-band top lies 0.39 eV below r²SCAN+rVV10's, and its conduction-band bottom 0.24 eV above r²SCAN+rVV10's, whose gap is 2.11 eV with the supercell's settings. These values leave out spin–orbit coupling, which hardly changes the ground state's gap. Unless it is said below, a deep level stays put while those edges move, so its depth changes by that edge's shift.", "At a charge of +1, it has 6 S at 2.76 to 3.10 Å, where Hg had 4 S at 2.36 to 3.20 Å, and lies 0.4 Å off the site, and 2 S atoms have moved 0.7 Å towards the defect's site. At a charge of −1, it has 6 S at 2.77 to 3.08 Å, where Hg had 2 S at 2.36 Å, and lies 0.4 Å off the site, and 4 S atoms have moved 0.6 to 0.8 Å off their sites. At a charge of 0 the defect has the localised electron. 38% of its orbital is on one Hg, with 49% in all on four S nearby. The Hg's 4 bonds to S, of 2.55 to 2.66 Å, lengthen by between 0.21 and 0.29 Å.", "The following capture's numbers are only for information, and aren't settled, since the energy of one of its two charges isn't. At a charge of 0 the defect can capture a hole from the valence-band top, which frees 2.24 eV. The atoms then move, by 5.2 amu^½ Å in mass-weighted distance, and give 1.03 eV to phonons, so the emission peaks at 1.21 eV. Of that relaxation, 0.28 eV is the correction for the cell's size, mostly for the ions' polarisation beyond it. The motion and its forces are only those within the cell. By the forces that set off that motion, the phonons' mean energy is 22 meV, and so the Huang–Rhys factor is 48. That makes the band 0.35 eV wide at half its height in the cold, and 0.56 eV at 300 K. The two states' parabolas cross 0.35 eV up, which is the classical barrier to capture without light. Any error in HSE06's gap passes into these energies.", "At a charge of 0 the electron is loosely trapped. In our tests such ones came out up to 1.1 eV deeper than in HSE06, so that charge's energy and levels aren't settled. That charge may be the lowest in mid-gap, so the energy there isn't settled.", "These numbers aren't settled, and are only for information. The charges that came out stable are +1, 0 and −1. With the Fermi level at the valence-band top, the formation energy came out at 1.69 eV at a charge of 0. A localised carrier's energy is from an orbital of the distorted cell without it, and moves with its band edge from r²SCAN to HSE06. Counted from the valence-band top, the runs put the level (+1/0) at 2.24 eV and the level (0/−1) at 2.41 eV. In mid-gap the formation energy came out at 0.82 eV.", "With the Fermi level less than 0.55 eV above the valence-band top its energy is below zero, so it would form until it had pushed the Fermi level back.", "At a charge of +2, where it isn't stable, the last carriers may be the band's own, which only so small a cell holds near the defect. Only the nearest neighbours are listed, so longer bonds may be left out. HSE06 often makes so wide a gap too narrow, by a few tenths of an eV or, in the widest, by over 2 eV, so levels may lie further from one edge or both than is given, and one just inside the true gap may be missed. The edges' error also passes into the formation energies of charged states, and of those with a shallow or localised carrier."], "on_the_method": {"known_error": "Twenty donors' levels were 0.15 eV from measured ones on average, but the seven deeper than 0.1 eV were 0.4 off and the worst 1.4; formation energies were 0.5 eV off for Schottky and Frenkel pairs, nearly all in halides, and a like calculation of neutral oxygen vacancies was 0.8 eV off."}}, "run_times": {"this_property": ["Our DFT code, r²SCAN single point, 2 runs (18 atoms): 13 s (24 k-points) and 29 s (80 k-points) on 4 vCPUs (Intel Xeon).", "Our DFT code, r²SCAN single point with band energies, 2 runs (18 atoms, 24 k-points): 11 s (bands at 33 k-points) and 16 s (bands at 59 k-points) on 16 vCPUs (Intel Xeon).", "Our DFT code, r²SCAN single point with band energies (18 atoms, 45 k-points, bands at 4 k-points): 19 s on 4 vCPUs (Intel Xeon).", "Our DFT code, HSE06 single point with band energies (18 atoms, 24 k-points, bands at 2 k-points): 3.3 min on 16 vCPUs (Intel Xeon).", "Our DFT code, r²SCAN DFPT Γ-point phonons, permittivity and Born charges with their ground state (18 atoms, 45 k-points, further k-points of its own for the field's response): 2.4 min on 16 vCPUs (Intel Xeon).", "pydefect, finite-size charge corrections, 18 runs: 2 to 4 s each on 4 vCPUs (AMD EPYC), summing to 42 s.", "Its runs, timed or not, include those on the perfect crystal, and any on an element, but not those behind its hull of competing phases."]}}